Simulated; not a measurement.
{"property": "how strain changes a hop's barrier", "host": "fcc Rh", "formula": "Rh", "defect": "Au on a site of Rh paired with a vacancy of Rh", "symbol": "Au_Rh–v_Rh", "method": "Plane-wave PAW DFT, in a supercell of 108 sites with 4×4×4 k-points, Methfessel–Paxton smearing of 0.2 eV and the defect's own symmetry, at 0 K and without vibrations, dispersion or spin–orbit coupling. The starts are the lowest form and the highest saddle of the lowest path for long-range travel that a search with elastic bands had found in r²SCAN, without strain and with an older build. That path keeps the vacancy within 3.9 Å of the guest. PBEsol relaxed the atoms to 0.005 eV/Å without strain, and to 0.01 at each strain of the series. The saddle, to twice those forces, came from a minimum-mode search on 2×2×2 k-points that tested its curvature and order once but not its ends, and was mostly followed by relaxations across that mode and our own Newton steps along it. r²SCAN and RPBE each moved the atoms again, without strain. Each method has its own lattice and elastic constants, and its cutoff's middle is 390 eV in PBEsol, 450 eV in r²SCAN and 390 eV in RPBE. Each relaxed cell was searched for lower electronic states of that symmetry. A strained one starts from the unstrained structure and magnetic order, so another form may come lower under strain. Dipoles come from the stress less the perfect supercell's, averaged over the defect's own symmetry.", "known_error": "This kind missed its check against measurements. The main methods missed five measured migration volumes, all small and four of them in metals, by 93% of their mean size on average, and one in its sign. PBEsol came within 15% on average of ten activation volumes of diffusion in Cu, Ag, Au and Al, but those are mostly the vacancy's formation. Five interstitials' anisotropies at rest in bcc metals came within 4% on average, though four were measured only as one range. No compound or saddle's anisotropy was checked. The k-mesh suits the barrier and the migration volume, in which its error mostly cancels, but is coarse for each state's own relaxation volume and dipole. ", "definitions": "Strain and stress are positive in tension. The conventional cell's a lies along x and its b in the plane of x and y, and tensors are listed as xx, yy, zz, yz, xz and xy. The elastic dipole is minus the formation energy's slope in the strain, with the atoms' chemical potentials fixed. The relaxation volume is that energy's slope in the pressure, where 1 Å³ is 6.24 meV/GPa. It's the crystal's change of volume at a fixed number of sites. An atom's listed neighbours are only its nearest, and may leave out bonds that are over about a tenth longer. So these volumes and the series leave out the new site that a vacancy's atom may take elsewhere, which its formation volume and enthalpy would include. The barrier is the saddle's energy over the lowest form's, which needn't lie beside it, and leaves out the defect's formation. The migration dipole is the saddle's less the mean over the lowest form's orientations, and a positive migration volume means that pressure raises the barrier. Under biaxial strain the crystal is a film on the named plane with a free face, and under uniaxial stress a bar along the named direction with free sides, both by linear elasticity. Slopes are for the printed orientation under each equivalent plane or direction. The series takes at each sign the one that lowers the energy most, as if the defect could turn, and does so for the form and the saddle separately, so it gives the easiest copy of this hop, which needn't be enough for long-range travel. The barrier's slopes hold only while a strain splits the lowest form's orientations by less than kT.", "notes": [], "host_crystal": {"space_group": "Fm-3m", "a_b_c_Å": {"PBEsol": [3.78, 3.78, 3.78], "r²SCAN": [3.8, 3.8, 3.8], "RPBE": [3.853, 3.853, 3.853]}, "volume_per_atom_Å3": {"PBEsol": 13.5, "r²SCAN": 13.72, "RPBE": 14.3}, "bulk_modulus_GPa": {"PBEsol": 296, "r²SCAN": 282, "RPBE": 239}, "elastic_constants_in_PBEsol_GPa": {"C11": 473, "C12": 208, "C44": 214}}, "lowest_form": {"structure_in_PBEsol": {"point_group_within_0.04_Å": "mm2", "in_words": "One Au has 11 Rh at 2.67 to 2.81 Å, and lies on a site of Rh, which in the perfect crystal has 12 neighbours at a mean 2.67 Å. A site of Rh, which in the perfect crystal has 12 neighbours at a mean 2.67 Å, is empty, with 1 Au at 2.57 Å and 11 Rh at 2.63 to 2.68 Å from its middle.", "nearest_atoms_Å": ["Au -0.91 -0.91 0.00", "Rh 2.77 2.77 0.00", "Rh -0.95 2.77 0.00", "Rh 0.91 2.78 1.86", "Rh 2.77 -0.95 0.00", "Rh 2.78 0.91 1.86", "Rh 0.91 2.78 -1.86", "Rh 2.78 0.91 -1.86", "Rh 0.95 -0.96 1.92", "Rh -0.96 0.95 1.92", "Rh 0.95 -0.96 -1.92", "Rh -0.96 0.95 -1.92", "Rh -2.88 0.94 0.00", "Rh 0.94 -2.88 0.00", "Rh -2.89 -0.98 1.90", "Rh -0.98 -2.89 1.90", "Rh -2.89 -0.98 -1.90", "Rh -0.98 -2.89 -1.90", "Rh -2.89 -2.89 0.00"]}, "Bader_charges_and_volumes_in_PBEsol": "Au -0.24 e and 16.6 Å³", "elastic_dipole_eV": {"PBEsol": [-3.2, -3.2, -2.1, 0.0, 0.0, -0.5], "r²SCAN": [-2.8, -2.8, -1.7, 0.0, 0.0, -0.5], "RPBE": [-1.9, -1.9, -0.8, 0.0, 0.0, -0.5]}, "relaxation_volume_Å3": {"PBEsol": -1.5, "r²SCAN": -1.4, "RPBE": -1.0}}, "saddle": {"structure_in_PBEsol": {"point_group_within_0.04_Å": "m", "in_words": "One Au has 12 Rh at 2.67 to 2.90 Å, and lies on a site of Rh, which in the perfect crystal has 12 neighbours at a mean 2.67 Å. One Rh lies between the sites, with 4 Rh at 2.44 to 2.47 Å. A site of Rh, which in the perfect crystal has 12 neighbours at a mean 2.67 Å, is empty, with 1 Au at 2.56 Å and 10 Rh at 2.57 to 2.80 Å from its middle. A site of Rh, which in the perfect crystal has 12 neighbours at a mean 2.67 Å, is empty, with 11 Rh at 2.56 to 2.80 Å from its middle.", "nearest_atoms_Å": ["Au -2.06 -0.67 0.00", "Rh 0.68 0.27 0.00", "Rh 1.67 1.18 2.04", "Rh 1.67 1.18 -2.04", "Rh -0.25 -0.77 2.04", "Rh -0.25 -0.77 -2.04", "Rh 3.42 1.09 0.00", "Rh 1.58 2.94 0.00", "Rh -0.18 -2.59 0.00", "Rh -2.13 3.01 0.00", "Rh 3.49 -2.61 0.00", "Rh 3.50 -0.76 1.88", "Rh 3.50 -0.76 -1.88", "Rh -0.27 3.02 1.88", "Rh -0.27 3.02 -1.88", "Rh 1.64 -2.62 1.88", "Rh 1.64 -2.62 -1.88", "Rh -2.14 1.18 1.92", "Rh -2.14 1.18 -1.92", "Rh -4.05 1.18 0.00"]}, "Bader_charges_and_volumes_in_PBEsol": "Au -0.26 e and 16.1 Å³; Rh +0.08 e and 16.1 Å³", "elastic_dipole_eV": {"PBEsol": [-1.6, -2.7, 11.5, 0.0, 0.0, -1.7], "r²SCAN": [-1.0, -2.0, 11.3, 0.0, 0.0, -2.0], "RPBE": [-0.3, -1.3, 11.0, 0.0, 0.0, -1.6]}, "relaxation_volume_Å3": {"PBEsol": 1.3, "r²SCAN": 1.6, "RPBE": 2.1}}, "hop": {"largest_moves_between_its_ends": "Rh by (-1.8, 1.9, 0.0) Å", "barrier_eV": {"PBEsol": 2.06, "r²SCAN": 1.91, "RPBE": 1.77}, "migration_dipole_eV": {"PBEsol": [1.2, 0.1, 14.3, 0.0, 0.0, -1.7], "r²SCAN": [1.5, 0.5, 13.8, 0.0, 0.0, -2.0], "RPBE": [1.2, 0.2, 12.6, 0.0, 0.0, -1.6]}, "migration_volume_Å3": {"PBEsol": 2.8, "r²SCAN": 3.0, "RPBE": 3.1}, "slopes_of_the_barrier": {"meV_per_%_of_biaxial_strain": {"(1 1 1), (1 1 -1)": {"PBEsol": -93, "r²SCAN": -96, "RPBE": -86}, "(1 -1 -1), (1 -1 1)": {"PBEsol": -60, "r²SCAN": -56, "RPBE": -53}}, "meV_per_%_of_strain_under_uniaxial_stress": {"[1 0 0]": {"PBEsol": 33, "r²SCAN": 29, "RPBE": 26}, "[0 1 0]": {"PBEsol": 46, "r²SCAN": 42, "RPBE": 39}, "[0 0 1]": {"PBEsol": -140, "r²SCAN": -132, "RPBE": -122}}}, "classical_rates_with_an_assumed_prefactor_of_1e13_per_s": {"at_400_°C": {"log10_of_hops_per_s": {"PBEsol": -2.4, "r²SCAN": -1.3, "RPBE": -0.3}, "factor_at_1_GPa_of_pressure": {"PBEsol": 0.74, "r²SCAN": 0.73, "RPBE": 0.71}, "range_of_the_methods_in_decades": 2.1}}}, "agreement_of_the_methods": "Each of the defect's volumes and slopes has 3 methods. Of the 8 that aren't close to zero, they agree on every sign, and their range is a median 14% of the largest size.", "series_in_PBEsol": {"hydrostatic_pressure": {"volume_change_%": [-1.5, 0.0, 1.5], "pressure_GPa": [4.63, 0.0, -4.26], "lowest_form": {"mean_distance_from_Au_to_its_11_nearest_Rh_Å": [2.699, 2.715, 2.731], "mean_distance_from_an_empty_site_of_Rh_to_its_neighbours_Å": [2.628, 2.645, 2.663]}, "saddle": {"mean_distance_from_Au_to_its_12_nearest_Rh_Å": [2.729, 2.744, 2.76], "mean_distance_from_an_empty_site_of_Rh_to_its_neighbours_less_any_that_has_left_its_site_Å": [2.674, 2.689, 2.705]}, "barrier_eV": [2.135, 2.056, 1.979]}, "biaxial_strain_on_(1 1 1)_unless_another_is_named": {"strain_%": [-2.0, -1.0, 0.0, 1.0, 2.0], "stress_GPa": [-14.8, -6.96, 0.0, 6.14, 11.53], "volume_change_per_unit_strain": 1.47, "lowest_form": {"plane": ["(1 -1 -1)", "(1 -1 -1)", null, "(1 1 1)", "(1 1 1)"], "mean_distance_from_Au_to_its_11_nearest_Rh_Å": [2.689, 2.702, 2.715, 2.733, 2.752], "mean_distance_from_an_empty_site_of_Rh_to_its_neighbours_Å": [2.614, 2.63, 2.645, 2.663, 2.683]}, "saddle": {"plane": ["(1 -1 -1)", "(1 -1 -1)", null, "(1 1 1)", "(1 1 1)"], "mean_distance_from_Au_to_its_12_nearest_Rh_Å": [2.716, 2.73, 2.744, 2.761, 2.778], "mean_distance_from_an_empty_site_of_Rh_to_its_neighbours_less_any_that_has_left_its_site_Å": [2.658, 2.674, 2.689, 2.704, 2.72]}, "barrier_eV": [2.129, 2.107, 2.056, 1.962, 1.856]}, "uniaxial_stress_along_[1 0 0]_unless_another_is_named": {"strain_%": [-1.0, 0.0, 1.0], "stress_GPa": [-3.49, 0.0, 3.43], "volume_change_per_unit_strain": 0.39, "lowest_form": {"direction": ["[1 0 0]", null, "[0 0 1]"], "mean_distance_from_Au_to_its_11_nearest_Rh_Å": [2.712, 2.715, 2.722], "mean_distance_from_an_empty_site_of_Rh_to_its_neighbours_Å": [2.641, 2.645, 2.65]}, "saddle": {"direction": ["[0 1 0]", null, "[0 0 1]"], "mean_distance_from_Au_to_its_12_nearest_Rh_Å": [2.742, 2.744, 2.749], "mean_distance_from_an_empty_site_of_Rh_to_its_neighbours_less_any_that_has_left_its_site_Å": [2.686, 2.689, 2.694]}, "barrier_eV": [2.009, 2.056, 1.927]}}, "run_times": ["PBEsol relaxation and search for lower states of the perfect supercell, in the DFT code (108 atoms): 56 s on 32 vCPUs (AMD EPYC).", "PBEsol relaxation and search for lower states, in the DFT code (107 atoms): 224 s on 32 vCPUs (AMD EPYC).", "PBEsol relaxations and searches for lower states under strain of the perfect supercell, in the DFT code, 6 runs (108 atoms): 118 to 421 s each on 32 vCPUs (AMD EPYC).", "PBEsol relaxations and searches for lower states under strain, in the DFT code, 3 runs (107 atoms): 1,394 to 4,874 s each on 32 vCPUs (Intel Xeon).", "PBEsol saddle search, in the DFT code (107 atoms): 326 s on 32 vCPUs (AMD EPYC).", "PBEsol saddle search and search for lower states, in the DFT code (107 atoms): 942 s on 32 vCPUs (Intel Xeon).", "PBEsol saddle searches and searches for lower states under strain, in the DFT code, 3 runs (107 atoms): 842 to 1,792 s each on 32 vCPUs (AMD EPYC, Intel Xeon).", "PBEsol saddle searches and searches for lower states under strain, in the DFT code, in which at least one calculation stopped for want of memory (107 atoms): 4,772 s on 32 vCPUs (AMD EPYC 9755).", "r²SCAN relaxation and search for lower states of the perfect supercell, in the DFT code (108 atoms): 114 s on 32 vCPUs (AMD EPYC).", "r²SCAN relaxation and search for lower states, in the DFT code (107 atoms): 531 s on 32 vCPUs (Intel Xeon).", "r²SCAN saddle search and search for lower states, in the DFT code (107 atoms): 2,043 s on 32 vCPUs (AMD EPYC 9755).", "RPBE relaxation and search for lower states of the perfect supercell, in the DFT code (108 atoms): 70 s on 32 vCPUs (AMD EPYC).", "RPBE relaxation and search for lower states, in the DFT code (107 atoms): 305 s on 32 vCPUs (Intel Xeon).", "RPBE saddle search and search for lower states, in the DFT code (107 atoms): 556 s on 32 vCPUs (AMD EPYC)."]}